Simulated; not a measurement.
{"formula": "BaGeRuO6", "space_group": "P312", "property": "piezoelectric response", "method": {"name": "r²SCAN, from the Berry phases and stresses of strained cells, the Born charges and the vibrations at Γ, at 0 K", "program": "dft", "known_error": "In our tests of r²SCAN on three crystals like wurtzite, d₃₃ was 2 to 20% from the measured one, and a soft crystal's coefficients, or those whose electrons' and atoms' parts largely cancel, can be much further off; none of those tests was on a magnet."}, "notes": ["The coefficients are the independent ones of one domain, in Voigt's notation, with x along a and y in the plane of a and b. e is for a held strain, and d for a free crystal. Both change sign in the inverted crystal.", "The remaining notes are on the crystal's structure and ground state.", "r²SCAN can choose the wrong magnetic order, or give one to a crystal that really has none."], "caution": "The crystal's structure or ground state is in some doubt; see the notes after the results.", "structure": {"cell": {"a": 5.11, "c": 5.733}, "sites": [["Ba", "1a", 0, 0, 0], ["Ge", "1d", "1/3", "2/3", 0.5], ["Ru", "1f", "2/3", "1/3", 0.5], ["O", "6l", 0.0019, 0.3973, 0.311]], "relaxed_in": "r²SCAN", "starting_structure": "a calculated one from the Alexandria database"}, "values": {"largest_longitudinal_e_C_per_m2": null, "largest_longitudinal_d_pC_per_N": null, "largest_shear_d_pC_per_N": null, "size_of_hydrostatic_d_pC_per_N": null, "largest_longitudinal_g_mV_m_per_N": null, "largest_thickness_coupling_k2_percent": null, "largest_shear_thickness_coupling_k2_percent": null, "largest_clamped_film_e31f_C_per_m2": null, "largest_harvesting_figure_GPa": null, "e_C_per_m2": null, "d_pC_per_N": null}, "ground_state": {"method": "r²SCAN", "program": "dft", "energy_above_hull_meV_per_atom": 55, "magnetic_order": "antiferromagnetic"}, "notes_on_the_results": {"notes": ["No reliable coefficients were found. With the atoms free, the lowest eigenvalue of the elastic constants, which counts a shear's constant twice, is −41.5 GPa, so in this method the structure is mechanically unstable. The lowest eigenvalue belongs to a strain in the proportions ε₄ = ε₆ = 1, with x along a and y in the plane of a and b. What the strained cells gave in r²SCAN follows. Those numbers are for a cell that is held in this shape, and don't count as results. Elastic constants, with the atoms free and no field: C₁₁ = 199, C₁₂ = 118, C₁₃ = 49.0, C₃₃ = 110, C₄₄ = 18.4 and C₁₅ = 25.7 GPa. Piezoelectric stress coefficients, with x along a and y in the plane of a and b: e₁₄ = 0.15 and e₂₂ = −0.13 C/m².", "The remaining notes are on the crystal's structure and ground state.", "In its magnetic order, a distortion strains the crystal by up to 2.9% and shifts atoms by up to 0.07 Å, which is averaged out in the structure that is given.", "Without a U, the gap in r²SCAN of a compound with moments on an open d shell can be several times too narrow.", "The ground state leaves out spin–orbit coupling, which is strong on Ru, and can change or remove the moments, and with them the order and any gap."]}, "run_times": {"this_property": ["r²SCAN finite-difference Γ-point phonons with their ground state (18 atoms, 150 k-points, spin-polarised): 10 min on 16 vCPUs (Intel Xeon).", "r²SCAN single point with Berry-phase polarisation, 37 runs (18 atoms, spin-polarised): from 13 s to 95 s (both of those: 245 k-points) on 16 vCPUs, summing to 33 min.", "HSE06 single point (18 atoms, 36 k-points, spin-polarised): 52 s on 16 vCPUs (Intel Xeon).", "HSE06 DFPT permittivity and Born charges with their ground state (18 atoms, 36 k-points, further k-points of its own for the field's response, spin-polarised): 9.2 min on 32 vCPUs (Intel Xeon).", "Together these used 17 vCPU-hours."]}}